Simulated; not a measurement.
{"film": "Ru", "face": "Ru(10-11)", "precursor": "Ru(C6H6)(chd)", "co_reactants": ["CH3OH"], "abbreviations": {"chd": "1,3-cyclohexadiene, C6H8", "C6H6": "benzene, C6H6"}, "about": "A calculated cycle of thermal atomic layer deposition (ALD), in growth on one face of the film itself, so it says nothing of nucleation on another material. Its values are calculated, and use a measurement only where they say so. The precursor and the process may never have been tried, and volatility wasn't calculated. * marks an adsorbed species, (g) a gas and (s) a solid. Formulas show which atoms are joined, and no multiple bonds.", "caveat": "In rev-vdW-DF2's tests of this slab with Cl, CO and an adatom, a finer k-mesh than the energies' moved an energy of adsorption by up to 0.02 eV (1.0%), a wider cell (where the site was the same) by 0.008 eV (0.4%), and more held layers by 0.09 eV (4.8%), where the percentages are of those energies' mean size.", "series": ["Thermal ALD on Ru(10-11) with CH3OH, in which the metal's precursor changes", "Thermal ALD on Ru(10-11) from Ru(C6H6)(chd), in which the co-reactant changes", "Thermal ALD from Ru(C6H6)(chd) and CH3OH, in which the film or its face changes"], "conditions": "Ru(C6H6)(chd) at 10 Pa for 2 s, then CH3OH at 100 Pa for 10 s, each followed by 5 s in vacuum.", "method": {"slab": "The slab was cut from the crystal at rev-vdW-DF2's lattice (a = 2.711, c = 4.276 Å), and is 6.5 Å thick, with its lowest 50% of atoms held. In rev-vdW-DF2 its surface energy is 10% above that of the lowest face that was tried, (0001).", "dft": "Plane-wave PAW DFT in our DFT code. Each adsorbed fragment and each step was calculated alone on a slab about 11 to 14 Å wide. Learned potentials proposed poses and paths, and rev-vdW-DF2 gave the structures and the adsorbates' harmonic vibrations. r²SCAN+rVV10, optB88-vdW and RPBE are single points on those. optB88-vdW is close kin to rev-vdW-DF2, so their agreement shows little. RPBE has no dispersion, and can leave a molecule unbound on those structures, which acts as a false barrier to its landing, so its kinetics means little for bulky precursors.", "network": "The steps were listed by rule: the loss of each ligand, the scissions of small fragments, chosen transfers of H and of ligands, and the ways to volatile products. A step outside that list may be faster. A metal complex or silane that any of our cycles doses is taken only in the pose in which it lands, even where a step makes it on the face. Some have a form that is lower by 0.2 to about 2 eV, so such a step can be far too slow. A larger ligand breaks down only by the one or two routes that a rough search with the learned potential PET-MAD found easiest, and takes H in one order. That choice matters: for one Ru precursor, adding other cycles' carbon fragments cut the growth 7 to 600 times, and the precursor's own deposition thousands of times.", "rates": "Harmonic transition-state theory, on the adsorbates' own modes less a saddle's lowest, with those under 50 cm⁻¹ raised to that, and ideal gases with their full entropy. There's no tunnelling, and equivalent paths count once. Diffusion and a molecule's landing in its adsorbed state are assumed to have no barrier. An atom joins or leaves a solid, with no barrier, as a bare adatom. On a flat face a lone one usually lies well above the solid, so the last ligand may leave more easily at a real step or island. A metal atom can also do so with one of the face's O, as at a kink, and in a further run with one halogen. Either can give etching, which may or may not be real. Where DFT's layers of a compound film's own elements, or of Al or Zn, gather into islands, atoms also pass straight between those and the solids, which can speed etching as well as growth, though a step's values are a lone adatom's. Other atoms first have to leave theirs.", "simulation": "Our own mean-field rate equations, with 15 sites a nm² and nothing fitted to measurements, ran from the clean face for up to 100 cycles. Residues can go on building up for thousands, so even a growth that isn't marked as still changing may later fall, or stop. By-products never return, one with a metal, Si or B but no C or H leaves no faster than its vapour pressure in that functional allows (where it isn't also a reactant, and the calculated solids and 100 Pa of O2 can make it up; RPBE's is often many powers of ten above the others', and can give false etching), and the face keeps its structure. In a cycle, residues stay on top and block the face, and a solid that their chemical potentials favour is only noted. The precursor was also run by itself, on the steps that all its cycles on this face share, and once more with its metal's carbides, nitrides, oxides and phosphides free to grow and one atomic layer of the film within reach. Any carbon of its own can also become graphite, with no barrier, in a third such run, and in no other. In those three its own O, and its N except on a nitride, are crowded as its other fragments are. No other solid has a surface of its own, so the model can miss the growth of an oxide that ends a real window. The cycles ended sooner only where they repeated exactly, or were very slow to integrate. Any others are marked as still changing if their deposit varied by over 5% plus 0.005 atoms a nm² in the last 30, unless they swing. A swing's mean can depend on the time steps. Bare foreign adatoms that are under 1e-20 a site name no solid, unless the face also holds islands of them, or bare carbon chains.", "crowding": "A fragment's binding weakens as in DFT's layers of it, or of one with the same two or more atoms other than H, and steeply beyond the densest, which a small cell can make too sharp for a large ligand. Any other, and NH3, is raised by the layer's spreading pressure times its van der Waals footprint, and if it's volatile by at most its binding. Any attraction in DFT's layers is left out, unless single atoms gather into islands. A gas with a calculated vapour pressure counts as volatile above 1e-4 Pa, a sharp switch that can itself start or stop the growth. Only this cycle's own layers lend their curves, so another cycle on this face may crowd the same fragment differently. A molecule that may lie on top of the layer takes almost no room, so one that evaporates slowly can pile up past a layer. A metal complex's saddle is raised as its reactants are, and any other by the mean of its two sides. There are no hydrogen bonds between unlike species, so NH3 and H2O are hindered too much. In 5678 of our rev-vdW-DF2 calculations of a fragment or a saddle in a layer of another, made after this rule was chosen, the mean rise was 0.52 eV, and 0.80 eV by this rule, whose mean error was 0.50 eV (77% of the rises' mean size). 40% of those layers were of O, CO, Cl or F, and 75% on pure metals. A full layer can jam, since a step's products need their whole size in it, which can give a false lack of growth. Growth can be very sensitive to those sizes: making one residue 7% smaller cut one cycle's a hundredfold, and giving fragments that differ only in H their own sizes, in place of one, moved some onsets by over 200 K, in several functionals alike. The model also assumes that H crowds only H, that bare metal atoms crowd only each other, that a co-reactant's own O, N, halogen, Si, B, Al or Zn species crowd only each other (but for O beside a halide or oxide precursor), and that all the rest crowd each other. In DFT's layers those groups do crowd each other. The assumption stands in for a real layer's defects and for reactions on top of it, so the groups' amounts can add up to more than a real face holds. One further run has a single group. Where a layer was calculated in two cells, and its lone fragment binds more strongly in the wider one than in the narrower, that gain is left out, as is any smaller repulsion."}, "checks_against_measurements": ["This model missed our pass mark against published processes (70% of each outcome right, and temperatures within 50 K, better than guessing their median and 75% in order). So did an earlier version, whose cases guided its changes. It ran at its own doses, on flat faces, and is fitted to no case, but wasn't built blind to any. Growth counted, self-limited or not, at any temperature that the paper tried, unless one foreign solid stayed favoured. The figures are rev-vdW-DF2's. Its new cases are too few for a pass. Of 6 processes that grew the metal, it grew it in 3, but all of those are just old cases with one more dose. In 6 that grew an oxide or a nitride, it grew no metal, but nothing else either. For 7 precursors, its temperatures of decomposition were a mean 219 K from the published ones (42% of the absolute temperature; +162 K with its sign), or 120 K (23%; +40 K) if their carbon can become graphite, against 85 K for guessing their median. Many of the published ones are only upper bounds, and one is disputed. On the old cases, which are no test of the changes, it grew the metal in 19 of the 24 that did (RPBE in 4, and rev-vdW-DF2 in 2 if every adsorbate crowds every other), and wrongly in 3 of the 11 that didn't. It was off by 78 K (16%; +58 K) in 18 lowest reported temperatures of growth, against 47 K for guessing, and by 267 K (50%; +255 K) in 8 of decomposition, or 126 K (24%; +37 K) with graphite, against 86 K. Temperatures outside 50 to 650 °C count as those ends, and without graphite 9 of the 15 precursors didn't decompose below 650 °C. Most of the processes that grew the metal burn the ligands of Ru, Rh or Ir, and none confirms the model's growth from a chloride, or of a silicide or an aluminide.", "The model also missed our pass mark on published processes for Co, Cu, Ni, Pt, W and four nitrides, with no silicide or aluminide among them. They were listed beforehand, but the model was then changed after runs on closely related cycles, and a few weren't calculated. In rev-vdW-DF2 it grew the metal in 13 of 15 that did (7 if every adsorbate crowds every other, and 4 in RPBE), though two of those were only a Cu precursor's own decomposition. The count stayed at 13 until more of nitrogen's steps were added, which made it 14, but that came after these results had been seen, so the gain is no test. It grew the metal in just 2 of 12 more that had been set aside as poorer tests. It grew a conducting nitride in 2 of 10 that did, and only from 450 °C. Of 28 that gave an oxide, another nitride or nothing, it wrongly grew the conductor in 11 (4 with that crowding), and nothing in 14. With O₂ or O₃ as the only co-reactant, all 12 processes of Co, Cu, Ni and W really gave oxides, but it gave the metal in 7. It was off by a mean 122 K (23% of the absolute temperature; +89 K with its sign) in 11 lowest reported temperatures of growth, most of all on the nitrides, against 79 K for guessing their median. In 11 temperatures of decomposition, many only bounds and none on Cu or Ni, it was off by 264 K (51%; +264 K), or 135 K (26%; +84 K) with graphite, against 66 K. Those figures count as 650 °C the 2 that didn't grow below that, and the 7 that didn't decompose (1 with graphite).", "Against the tabulated enthalpies of 26 whole reactions of 12 precursors (halides, carbonyls and RuO₄), for each molecule of precursor, the mean absolute error was 1.57 eV (47% of the mean size) in rev-vdW-DF2, 1.59 (47%) in r²SCAN+rVV10, 1.94 (57%) in optB88-vdW and 1.76 (52%) in RPBE. Every one was too far uphill in every method, so the methods' spread doesn't show this error. VASP repeated three of them in all but RPBE, and was a further 0.05 to 0.36 eV uphill (2% to 13% of the error). In rev-vdW-DF2, 93 differences between them of over 0.3 eV (5.1 on average) were 15% off, and 95% had the right sign. So rev-vdW-DF2 missed our pass mark (0.5 eV and 15%). For 3 that burn two precursors' ligands, the mean absolute error was 5.53 eV (8.9% of the mean size) in rev-vdW-DF2, 4.46 (7.1%) in r²SCAN+rVV10, 5.67 (9.1%) in optB88-vdW and 4.88 (7.8%) in RPBE. So rev-vdW-DF2 missed our pass mark (the same).", "Against 15 barriers of small molecules on Ru, Rh, Ir and NiAl, derived from measurements (three are those of functionals that match molecular beams, one of them RPBE), the mean absolute error was 0.41 eV (46% of the mean size) in rev-vdW-DF2, 0.50 (55%) in r²SCAN+rVV10, 0.35 (39%) in optB88-vdW and 0.16 (18%) in RPBE. On average rev-vdW-DF2 put the 7 from the gas 0.56 eV (77%) too low, the 5 splittings on the surface 0.29 eV (31%) too low and the 3 recombinations 0.28 eV (22%) too high. In rev-vdW-DF2, 29 differences between them of over 0.2 eV (0.87 on average) were 58% off, and 86% had the right sign. So rev-vdW-DF2 missed our pass mark (0.2 eV and 25%, with differences under 50% off and 85% right in sign). RPBE met it. Trends between faces are barely tested. No measured case had a halogen, a precursor or a large ligand, or was on Mo or a silicide.", "Against 9 binding energies of H, O and small molecules on Ru, Rh and Ir, derived from measurements, the mean absolute error was 0.33 eV (29% of the mean size) in rev-vdW-DF2, 0.49 (43%) in r²SCAN+rVV10, 0.33 (29%) in optB88-vdW and 0.29 (25%) in RPBE. In rev-vdW-DF2, all of them were too strong. RPBE's error is mostly that of NH₃ and two alkanes, which it binds too weakly or not at all. In rev-vdW-DF2, 7 differences between them of over 0.2 eV (0.61 on average) were 25% off, and 100% had the right sign. So rev-vdW-DF2 missed our pass mark (0.2 eV and 25%, with differences under 50% off and 85% right in sign). Trends between faces are barely tested. No measured case had a halogen, a precursor or a large ligand, or was on Mo or a compound."], "this_network": {"fragments": 72, "steps": {"with a saddle": 97, "with no saddle on their lowest proposed path": 1, "with an estimated top": 3}, "layers": 12}, "how_steps_are_given": "Each functional's list is the reaction energy and the barrier (electronic, in eV), and log10 of the rate constant per second at 200, 300 and 400 °C. All are for the bare face, and count from reactants that lie apart, so crowding changes them. A rate is the constant times each reactant's coverage, and a landing's is for one site at its dose's pressure. The bonds and the prefactor are rev-vdW-DF2's, and the prefactor goes with the electronic barrier at 300 °C. The lists of fastest steps rank only scissions, chosen transfers and desorption, and not additions or most other reverse steps, which may be faster.", "cycle": {"simulation": "rev-vdW-DF2's at 400 °C", "outcome": "no growth of Ru, with solid C favoured", "route": "A closed route for one unit of film, which doesn't run at any useful rate. It's pieced together from the commonest steps in any of that simulation's cycles, with a preference for taking up a co-reactant and for ordinary by-products.", "net": {"reaction": "Ru(C6H6)(chd)(g) + 17/2 CH3OH(g) → Ru(s) + 17/2 CO(g) + 12 CH4(g)", "electronic energy, and free energy at 200, 300 and 400 °C with each gas at 1 bar, in eV": {"rev-vdW-DF2": [-0.35, -8.98, -10.52, -12.04], "r²SCAN+rVV10": [-0.19, -8.82, -10.36, -11.88], "optB88-vdW": [-1.14, -9.77, -11.31, -12.83], "RPBE": [-3.17, -11.8, -13.34, -14.86]}, "agreement": "The functionals agree on the sign at 300 °C, where they differ by up to 2.98 eV, or 26% of its mean size.", "by_other_methods": {"about": "Enthalpy at 298 K, partly from measurement. The gases and the solid's free atoms are in each method, in Gaussians, with rev-vdW-DF2's vibrations. The atoms condense by their elements' measured enthalpies of sublimation (CRC Handbook, 2000), and a compound forms from its elements in rev-vdW-DF2. It has no spin–orbit coupling, whose lowering of a heavy atom would put deposition further downhill. No rate or simulation uses it. Against the tabulated enthalpies of 12 reductions of gaseous halides and oxides by H₂, the mean absolute error was 0.46 eV (20% of the mean size) in ωB97M-V, 0.55 (23%) in ωB97M(2) and 0.35 (15%) in CCSD(T). So ωB97M-V missed our pass mark (0.5 eV and 15%). On the 26 reactions by which the slabs' methods were checked, the mean absolute error was 0.72 eV (21% of the mean size) in ωB97M-V, 0.85 (25%) in ωB97M(2) and 0.32 (9.4%) in CCSD(T). On the 3 that burn ligands, the mean absolute error was 1.68 eV (2.7% of the mean size) in ωB97M-V, 1.68 (2.7%) in ωB97M(2) and 0.32 (2.1%) in CCSD(T) (on the 1 that gave a value). No scored case had Rh or Ir.", "enthalpy_at_25_°C_eV": {"CCSD(T)": -4.03, "ωB97M-V": -4.23, "ωB97M(2)": -3.7}}}, "doses": [{"dose": "Ru(C6H6)(chd)", "sum": "Ru(C6H6)(chd)(g) + 8 C2* → Ru(s) + 7 CCHCHC*", "steps": [{"step": "Ru(C6H6)(chd)(g) → Ru(C6H6)(chd)*", "rev-vdW-DF2": [-1.96, 0.0, 3.7, 3.7, 3.6], "r²SCAN+rVV10": [-2.35, 0.0, 3.7, 3.7, 3.6], "optB88-vdW": [-1.88, 0.0, 3.7, 3.7, 3.6], "RPBE": [-0.14, 0.0, -0.2, -0.3, -0.4]}, {"step": "Ru(C6H6)(chd)* → Ru(cyclo[CCHCHCHCHCH])(chd)* + H*", "rev-vdW-DF2": [-3.16, 0.55, 9.6, 10.3, 10.8], "r²SCAN+rVV10": [-3.43, 0.55, 9.6, 10.3, 10.9], "optB88-vdW": [-3.02, 0.7, 8.1, 9.1, 9.8], "RPBE": [-2.12, 0.9, 5.9, 7.2, 8.2], "bonds_at_the_saddle": "C–H 1.58 Å", "log10_prefactor": 15.2}, {"step": "Ru(cyclo[CCHCHCHCHCH])(chd)* → Ru(chd)* + cyclo[CCHCHCHCHCH]*", "rev-vdW-DF2": [-0.2, 6.4, 7.6, 8.4], "r²SCAN+rVV10": [-0.26, 0.72, 5.7, 7.0, 8.0], "optB88-vdW": [-0.17, 0.65, 6.5, 7.7, 8.6], "RPBE": [-0.03, 0.63, 6.7, 7.9, 8.7], "bonds_at_the_saddle": "Ru–C 2.44 Å", "log10_prefactor": 13.4}, {"step": "Ru(chd)* → Ru(cyclo[CH2CHCHCHCHCH])* + H*", "rev-vdW-DF2": [-0.67, 8.3, 9.2, 9.9], "r²SCAN+rVV10": [-0.79, 7.3, 8.4, 9.2], "optB88-vdW": [-0.51, 0.62, 7.7, 8.8, 9.5], "RPBE": [-0.35, 0.26, 11.5, 11.9, 12.2], "bonds_at_the_saddle": "C–H 1.48 Å", "log10_prefactor": 14.2}, {"step": "Ru(cyclo[CH2CHCHCHCHCH])* → Ru* + cyclo[CH2CHCHCHCHCH]*", "rev-vdW-DF2": [-0.18, 0.59, 6.9, 7.9, 8.7], "r²SCAN+rVV10": [-0.14, 0.68, 5.9, 7.2, 8.0], "optB88-vdW": [-0.2, 0.61, 6.7, 7.8, 8.6], "RPBE": [-0.13, 0.77, 4.9, 6.4, 7.4], "bonds_at_the_saddle": "Ru–C 3.32 Å", "log10_prefactor": 13.1}, {"step": "cyclo[CH2CHCHCHCHCH]* → C6H6* + H*", "rev-vdW-DF2": [-0.8, 0.26, 10.2, 10.6, 10.9], "r²SCAN+rVV10": [-0.92, 0.22, 10.6, 10.9, 11.1], "optB88-vdW": [0.37, 9.1, 9.7, 10.1], "RPBE": [-0.6, 0.42, 8.5, 9.2, 9.6], "bonds_at_the_saddle": "C–H 1.16 Å", "log10_prefactor": 12.9}, {"step": "C6H6* → cyclo[CCHCHCHCHCH]* + H*", "rev-vdW-DF2": [-0.06, 8.3, 9.2, 9.8], "r²SCAN+rVV10": [-0.11, 0.6, 8.0, 8.9, 9.6], "optB88-vdW": [-0.01, 0.61, 7.9, 8.8, 9.5], "RPBE": [-0.03, 0.61, 8.0, 8.9, 9.5], "bonds_at_the_saddle": "C–H 1.63 Å", "log10_prefactor": 14.2}, {"step": "cyclo[CCHCHCHCHCH]* → cyclo[CCCHCHCHCH]* + H*", "times": "2", "rev-vdW-DF2": [-0.23, 0.48, 9.3, 10.0, 10.5], "r²SCAN+rVV10": [-0.28, 0.5, 9.0, 9.8, 10.3], "optB88-vdW": [-0.19, 0.51, 9.0, 9.8, 10.3], "RPBE": [-0.21, 0.5, 9.1, 9.8, 10.4], "bonds_at_the_saddle": "C–H 1.63 Å", "log10_prefactor": 14.2}, {"step": "cyclo[CCCHCHCHCH]* → CCHCHCHCHC*", "times": "2", "rev-vdW-DF2": [-0.62, 1.28, 0.5, 2.8, 4.4], "r²SCAN+rVV10": [-0.77, 1.32, 0.1, 2.5, 4.1], "optB88-vdW": [-0.43, 1.34, -0.1, 2.3, 4.0], "RPBE": [-0.54, 1.31, 0.2, 2.6, 4.2], "bonds_at_the_saddle": "C–C 1.86 Å", "log10_prefactor": 14.1}, {"step": "CCHCHCHCHC* → CCHCHCCHC* + H*", "times": "2", "rev-vdW-DF2": [-0.48, 0.25, 11.5, 11.8, 12.0], "r²SCAN+rVV10": [-0.53, 0.26, 11.4, 11.7, 12.0], "optB88-vdW": [-0.44, 0.28, 11.1, 11.5, 11.8], "RPBE": [-0.46, 0.27, 11.3, 11.7, 11.9], "bonds_at_the_saddle": "C–H 1.56 Å", "log10_prefactor": 14.0}, {"step": "CCHCHCCHC* → CHCCHCHC* + C*", "times": "2", "rev-vdW-DF2": [-0.06, 1.31, -0.1, 2.3, 4.0], "r²SCAN+rVV10": [-0.14, 1.35, -0.5, 2.0, 3.7], "optB88-vdW": [0.0, 1.32, -0.2, 2.2, 3.9], "RPBE": [-0.02, 1.3, 0.0, 2.4, 4.1], "bonds_at_the_saddle": "C–C 1.96 Å", "log10_prefactor": 13.9}, {"step": "CHCCHCHC* → CCHCHC* + CH*", "times": "2", "rev-vdW-DF2": [-1.01, 7.2, 8.2, 9.0], "r²SCAN+rVV10": [-1.15, 0.56, 7.3, 8.3, 9.0], "optB88-vdW": [-0.9, 0.65, 6.3, 7.5, 8.3], "RPBE": [-0.92, 0.62, 6.7, 7.8, 8.5], "bonds_at_the_saddle": "C–C 1.89 Å", "log10_prefactor": 13.2}, {"step": "C2* + H* → CHC*", "times": "8", "rev-vdW-DF2": [-0.4, 1.03, 2.8, 4.6, 6.0], "r²SCAN+rVV10": [-0.31, 1.13, 1.7, 3.8, 5.3], "optB88-vdW": [-0.47, 1.04, 2.6, 4.5, 5.9], "RPBE": [-0.49, 1.01, 3.0, 4.9, 6.2], "bonds_at_the_saddle": "C–H 1.46 Å", "log10_prefactor": 13.7}, {"step": "CH* + C* → CHC*", "times": "2", "rev-vdW-DF2": [1.05, 1.58, -3.8, -0.8, 1.3], "r²SCAN+rVV10": [1.2, 1.72, -5.2, -2.0, 0.2], "optB88-vdW": [0.97, 1.55, -3.5, -0.6, 1.4], "RPBE": [0.96, 1.52, -3.1, -0.3, 1.7], "bonds_at_the_saddle": "C–C 1.92 Å", "log10_prefactor": 13.1}, {"step": "2 CHC* → CCHCHC*", "times": "5", "rev-vdW-DF2": [-0.2, 1.27, -0.8, 1.6, 3.3], "r²SCAN+rVV10": [-0.11, 1.41, -2.3, 0.4, 2.2], "optB88-vdW": [-0.28, 1.22, -0.3, 2.0, 3.6], "RPBE": [-0.21, 1.32, -1.3, 1.1, 2.9], "bonds_at_the_saddle": "C–C 2.02 Å", "log10_prefactor": 12.8}, {"step": "Ru* → Ru(s)", "reaction_energy_eV": {"rev-vdW-DF2": -0.82, "r²SCAN+rVV10": -0.86, "optB88-vdW": -0.75, "RPBE": -0.7}}]}, {"dose": "CH3OH", "sum": "7 CCHCHC* + 17/2 CH3OH(g) → 17/2 CO(g) + 12 CH4(g) + 8 C2*", "steps": [{"step": "CCHCHC* → 2 CHC*", "times": "7", "rev-vdW-DF2": [0.2, 1.47, -1.1, 1.5, 3.4], "r²SCAN+rVV10": [0.11, 1.52, -1.6, 1.1, 3.0], "optB88-vdW": [0.28, 1.5, -1.4, 1.2, 3.1], "RPBE": [0.21, 1.53, -1.7, 1.0, 2.9], "bonds_at_the_saddle": "C–C 2.02 Å", "log10_prefactor": 14.5}, {"step": "CH3OH(g) → CH3OH*", "times": "17/2", "rev-vdW-DF2": [-0.82, 0.0, 5.2, 5.1, 5.1], "r²SCAN+rVV10": [-0.97, 0.0, 5.2, 5.1, 5.1], "optB88-vdW": [-0.85, 0.0, 5.2, 5.1, 5.1], "RPBE": [-0.23, 0.0, 3.9, 3.7, 3.6]}, {"step": "CH3OH* → CH3O* + H*", "times": "17/2", "rev-vdW-DF2": [-0.95, 0.48, 9.3, 9.8, 10.3], "r²SCAN+rVV10": [-1.07, 0.53, 8.8, 9.4, 9.9], "optB88-vdW": [-0.89, 0.53, 8.7, 9.4, 9.9], "RPBE": [-0.69, 0.7, 7.0, 8.0, 8.7], "bonds_at_the_saddle": "O–H 1.27 Å", "log10_prefactor": 14.1}, {"step": "CH3O* → CH3* + O*", "times": "17/2", "rev-vdW-DF2": [-0.98, 1.29, 0.2, 2.5, 4.1], "r²SCAN+rVV10": [-1.1, 1.39, -0.8, 1.6, 3.4], "optB88-vdW": [-0.86, 1.3, 0.1, 2.4, 4.0], "RPBE": [-0.81, 1.33, -0.2, 2.2, 3.8], "bonds_at_the_saddle": "C–O 1.88 Å", "log10_prefactor": 13.8}, {"step": "CHC* → C2* + H*", "times": "14", "rev-vdW-DF2": [0.4, 1.44, -0.4, 2.0, 3.7], "r²SCAN+rVV10": [0.31, 1.44, -0.4, 2.0, 3.7], "optB88-vdW": [0.47, 1.51, -1.2, 1.3, 3.1], "RPBE": [0.49, 1.49, -1.0, 1.5, 3.3], "bonds_at_the_saddle": "C–H 1.46 Å", "log10_prefactor": 14.6}, {"step": "C2* + O* → CCO*", "times": "17/2", "rev-vdW-DF2": [0.18, 1.66, -4.6, -1.5, 0.6], "r²SCAN+rVV10": [0.36, 1.82, -6.3, -2.9, -0.6], "optB88-vdW": [0.07, 1.6, -3.9, -1.0, 1.1], "RPBE": [-0.18, 1.67, -4.7, -1.6, 0.6], "bonds_at_the_saddle": "C–O 1.85 Å", "log10_prefactor": 13.1}, {"step": "CCO* → CO* + C*", "times": "17/2", "rev-vdW-DF2": [-0.98, 0.49, 8.1, 8.9, 9.5], "r²SCAN+rVV10": [-1.14, 0.44, 8.6, 9.3, 9.8], "optB88-vdW": [-0.84, 0.61, 6.8, 7.8, 8.6], "RPBE": [-0.78, 0.59, 7.0, 8.0, 8.7], "bonds_at_the_saddle": "C–C 1.67 Å", "log10_prefactor": 13.2}, {"step": "CO* → CO(g)", "times": "17/2", "rev-vdW-DF2": [2.19, 2.19, -6.9, -2.9, -0.2], "r²SCAN+rVV10": [2.37, 2.37, -8.8, -4.5, -1.5], "optB88-vdW": [2.07, 2.07, -5.6, -1.8, 0.7], "RPBE": [1.63, 1.63, -0.9, 2.0, 4.0], "log10_prefactor": 16.3}, {"step": "C* + H* → CH*", "times": "7/2", "rev-vdW-DF2": [0.12, 1.02, 2.8, 4.7, 6.0], "r²SCAN+rVV10": [0.23, 1.11, 1.9, 4.0, 5.4], "optB88-vdW": [0.03, 1.03, 2.7, 4.6, 5.9], "RPBE": [0.03, 1.0, 3.0, 4.9, 6.2], "bonds_at_the_saddle": "C–H 1.47 Å", "log10_prefactor": 13.7}, {"step": "CH* + H* → CH2*", "times": "7/2", "rev-vdW-DF2": [0.92, 1.03, 2.1, 4.1, 5.4], "r²SCAN+rVV10": [1.02, 1.12, 1.2, 3.3, 4.8], "optB88-vdW": [0.86, 1.03, 2.2, 4.2, 5.5], "RPBE": [0.84, 1.01, 2.4, 4.3, 5.6], "bonds_at_the_saddle": "C–H 1.45 Å", "log10_prefactor": 13.2}, {"step": "CH2* + H* → CH3*", "times": "7/2", "rev-vdW-DF2": [0.28, 0.7, 5.5, 6.9, 7.8], "r²SCAN+rVV10": [0.34, 0.77, 4.8, 6.3, 7.4], "optB88-vdW": [0.21, 0.69, 5.7, 7.0, 8.0], "RPBE": [0.23, 0.7, 5.5, 6.9, 7.9], "bonds_at_the_saddle": "C–H 1.61 Å", "log10_prefactor": 13.1}, {"step": "CH3* + H* → CH4*", "times": "12", "rev-vdW-DF2": [0.69, 1.25, 0.4, 2.9, 4.6], "r²SCAN+rVV10": [0.84, 1.42, -1.5, 1.3, 3.3], "optB88-vdW": [0.49, 1.12, 1.7, 4.0, 5.5], "RPBE": [0.28, 1.0, 3.0, 5.0, 6.4], "bonds_at_the_saddle": "C–H 1.54 Å", "log10_prefactor": 13.8}, {"step": "CH4* → CH4(g)", "times": "12", "rev-vdW-DF2": [0.18, 0.18, 11.5, 11.6, 11.7], "r²SCAN+rVV10": [0.27, 0.27, 10.5, 10.9, 11.1], "optB88-vdW": [0.21, 0.21, 11.2, 11.4, 11.5], "RPBE": [-0.17, 0.0, 13.0, 13.1, 13.1], "log10_prefactor": 13.2}, {"step": "2 C* → C2*", "times": "5/2", "rev-vdW-DF2": [1.58, 2.15, -9.7, -5.7, -2.9], "r²SCAN+rVV10": [1.73, 2.28, -11.1, -6.9, -3.9], "optB88-vdW": [1.46, 2.12, -9.3, -5.4, -2.7], "RPBE": [1.48, 2.11, -9.3, -5.4, -2.6], "bonds_at_the_saddle": "C–C 1.90 Å", "log10_prefactor": 13.2}]}]}, "competing_reactions": {"fastest_steps_of_each_reactant_and_ligand": {"Ru(C6H6)(chd)*": [{"step": "Ru(C6H6)(chd)* → Ru(cyclo[CCHCHCHCHCH])(chd)* + H*", "values": "as above"}, {"step": "Ru(C6H6)(chd)* → Ru(chd)* + C6H6*", "note": "Its top isn't a converged saddle, but is held where a learned potential's was. In DFT further bonds parted beyond its top.", "rev-vdW-DF2": [-3.29, 0.61, 8.0, 8.8, 9.4], "r²SCAN+rVV10": [-3.58, 0.59, 8.2, 9.0, 9.5], "optB88-vdW": [-3.18, 0.69, 7.0, 8.0, 8.7], "RPBE": [-2.12, 1.07, 3.0, 4.7, 5.9], "log10_prefactor": 14.1}, {"step": "Ru(C6H6)(chd)* → Ru(cyclo[CH2CHCHCHCHCH])(C6H6)* + H*", "rev-vdW-DF2": [-3.57, 0.82, 6.2, 7.4, 8.3], "r²SCAN+rVV10": [-3.92, 0.8, 6.4, 7.6, 8.4], "optB88-vdW": [-3.38, 0.89, 5.4, 6.8, 7.7], "RPBE": [-2.15, 1.04, 3.8, 5.4, 6.6], "bonds_at_the_saddle": "C–H 1.44 Å", "log10_prefactor": 14.6}, {"step": "Ru(C6H6)(chd)* → Ru(C6H6)(chd)(g)", "rev-vdW-DF2": [1.96, 1.96, -2.5, 1.1, 3.5], "r²SCAN+rVV10": [2.35, 2.35, -6.7, -2.4, 0.6], "optB88-vdW": [1.88, 1.88, -1.7, 1.7, 4.1], "RPBE": [0.14, 0.14, 13.0, 13.1, 13.1], "log10_prefactor": 18.3}], "CH3OH*": [{"step": "CH3OH* → CH3O* + H*", "values": "as above"}, {"step": "CH3OH* → CH3OH(g)", "rev-vdW-DF2": [0.82, 0.82, 7.9, 9.2, 10.2], "r²SCAN+rVV10": [0.97, 0.97, 6.3, 7.9, 9.0], "optB88-vdW": [0.85, 0.85, 7.6, 9.0, 9.9], "RPBE": [0.23, 0.23, 13.0, 13.1, 13.1], "log10_prefactor": 16.5}, {"step": "CH3OH* → CH2OH* + H*", "rev-vdW-DF2": [-0.46, 0.52, 7.8, 8.5, 9.0], "r²SCAN+rVV10": [-0.6, 0.51, 7.9, 8.6, 9.0], "optB88-vdW": [-0.29, 0.62, 6.7, 7.6, 8.2], "RPBE": [-0.1, 0.74, 5.5, 6.6, 7.4], "bonds_at_the_saddle": "C–H 1.47 Å", "log10_prefactor": 13.1}], "chd*": [{"step": "chd* → cyclo[CH2CHCHCHCHCH]* + H*", "rev-vdW-DF2": [-0.67, 0.0, 13.0, 13.1, 13.1], "r²SCAN+rVV10": [-0.71, 0.03, 13.0, 13.1, 13.1], "optB88-vdW": [-0.68, 0.0, 13.0, 13.1, 13.1], "RPBE": [-0.65, 0.0, 13.0, 13.1, 13.1], "bonds_at_the_saddle": "C–H 1.39 Å", "log10_prefactor": 13.1}, {"step": "chd* → chd(g)", "rev-vdW-DF2": [2.73, 2.73, -10.9, -5.7, -2.2], "r²SCAN+rVV10": [3.18, 3.18, -15.7, -9.7, -5.5], "optB88-vdW": [2.5, 2.5, -8.4, -3.7, -0.4], "RPBE": [0.89, 0.89, 8.7, 10.4, 11.6], "log10_prefactor": 18.3}], "C6H6*": [{"step": "C6H6* → cyclo[CCHCHCHCHCH]* + H*", "values": "as above"}, {"step": "C6H6* → C6H6(g)", "rev-vdW-DF2": [2.67, 2.67, -11.5, -6.5, -3.0], "r²SCAN+rVV10": [3.08, 3.08, -15.8, -10.0, -6.0], "optB88-vdW": [2.39, 2.39, -8.5, -4.0, -0.9], "RPBE": [0.83, 0.83, 8.2, 9.7, 10.8], "log10_prefactor": 17.0}]}, "the_precursor_alone": {"about": "One dose and purge of the precursor on the clean face at 400 °C, in rev-vdW-DF2's simulation.", "gases_given_off_less_taken_up_per_nm2": {"H2(g)": 5.9, "Ru(C6H6)(chd)(g)": -1.5, "C6H6(g)": 0.31}, "left_on_each_nm2": {"CCHCHC*": 4.0, "C*": 0.49, "C2*": 0.16}, "one_of_its_routes": "Ru(C6H6)(chd)(g) → Ru(s) + 3 CCHCHC* + 4 H2(g)", "steps": [{"step": "Ru(C6H6)(chd)(g) → Ru(C6H6)(chd)*", "values": "as above"}, {"step": "Ru(C6H6)(chd)* → Ru(cyclo[CCHCHCHCHCH])(chd)* + H*", "values": "as above"}, {"step": "Ru(cyclo[CCHCHCHCHCH])(chd)* → Ru(chd)* + cyclo[CCHCHCHCHCH]*", "values": "as above"}, {"step": "Ru(chd)* → Ru(cyclo[CH2CHCHCHCHCH])* + H*", "values": "as above"}, {"step": "Ru(cyclo[CH2CHCHCHCHCH])* → Ru* + cyclo[CH2CHCHCHCHCH]*", "values": "as above"}, {"step": "cyclo[CH2CHCHCHCHCH]* → C6H6* + H*", "values": "as above"}, {"step": "C6H6* → cyclo[CCHCHCHCHCH]* + H*", "values": "as above"}, {"step": "cyclo[CCHCHCHCHCH]* → cyclo[CCCHCHCHCH]* + H*", "times": "2", "values": "as above"}, {"step": "cyclo[CCCHCHCHCH]* → CCHCHCHCHC*", "times": "2", "values": "as above"}, {"step": "CCHCHCHCHC* → CCHCHCCHC* + H*", "times": "2", "values": "as above"}, {"step": "CCHCHCCHC* → CHCCHCHC* + C*", "times": "2", "values": "as above"}, {"step": "CHCCHCHC* → CCHCHC* + CH*", "times": "2", "values": "as above"}, {"step": "CH* + C* → CHC*", "times": "2", "values": "as above"}, {"step": "2 CHC* → CCHCHC*", "values": "as above"}, {"step": "2 H* → H2*, with no saddle by assumption", "times": "4", "note": "Many starts of H2* fell apart as they relaxed on the learned potential PET-MAD, so the simulation lets it split and rejoin with no saddle, beside any path that has one. DFT didn't test that.", "reaction_energy_eV": {"rev-vdW-DF2": 0.81, "r²SCAN+rVV10": 0.92, "optB88-vdW": 0.74, "RPBE": 0.74}}, {"step": "H2* → H2(g)", "times": "4", "rev-vdW-DF2": [0.53, 0.53, 9.0, 9.9, 10.5], "r²SCAN+rVV10": [0.68, 0.68, 7.4, 8.6, 9.4], "optB88-vdW": [0.47, 0.47, 9.6, 10.4, 10.9], "RPBE": [0.32, 0.32, 11.3, 11.8, 12.1], "log10_prefactor": 14.6}, {"step": "Ru* → Ru(s)", "values": "as above"}]}, "by_thermodynamics": {"about": "Each reactant's most favourable overall reaction by itself or with the film, whatever its rate, among the calculated solids and this network's gases, by rev-vdW-DF2's free energy at 300 °C.", "Ru(C6H6)(chd)": {"reaction": "Ru(C6H6)(chd)(g) → Ru(s) + 17/2 C(s) + 7/2 CH4(g)", "electronic energy, and free energy at 200, 300 and 400 °C with each gas at 1 bar, in eV": {"rev-vdW-DF2": [-5.39, -7.0, -7.3, -7.58], "r²SCAN+rVV10": [-5.57, -7.17, -7.47, -7.75], "optB88-vdW": [-5.54, -7.15, -7.45, -7.73], "RPBE": [-4.44, -6.05, -6.35, -6.63]}, "agreement": "The functionals agree on the sign at 300 °C, where they differ by up to 1.12 eV, or 16% of its mean size."}, "CH3OH": {"reaction": "CH3OH(g) → 1/4 CO2(g) + 3/4 CH4(g) + 1/2 H2O(g)", "electronic energy, and free energy at 200, 300 and 400 °C with each gas at 1 bar, in eV": {"rev-vdW-DF2": [-0.68, -0.99, -1.04, -1.09], "r²SCAN+rVV10": [-0.7, -1.01, -1.06, -1.11], "optB88-vdW": [-0.68, -0.99, -1.04, -1.1], "RPBE": [-0.78, -1.09, -1.15, -1.2]}, "agreement": "The functionals agree on the sign at 300 °C, where they differ by up to 0.11 eV, or 10% of its mean size."}}, "decomposition_in_the_gas": {"method": "Single points in Gaussian bases in our DFT code, on PBE0-D3(BJ) structures, for the single steps that a search with the learned potential OrbMol-v2 found likeliest. Saddles have transition-state theory's rates, and bonds that break without one a ceiling, from rejoining at every collision. The rates are for 10 Pa of the vapour in 100 Pa of N2, and are forward ones alone, so less is lost where the products rejoin. Surfaces, chains and routes of several steps aren't counted, and can be far faster. Against 5 measured rates of silanes' and aluminium alkyls' eliminations at high pressure, the rates were off by a mean factor of 18.1 in ωB97M-V, 19.8 in PBE0-D3(BJ) and 86.0 in r²SCAN-D4. As free-energy barriers, in ωB97M-V, 8 differences between them of over 0.2 eV (0.68 on average) were 29% off, and 100% had the right sign. So ωB97M-V missed our pass mark (tenfold, with differences under 50% off and 85% right in sign). No transition metal's rate was checked, nor the slowing at low pressure. These rates aren't in the simulation.", "Ru(C6H6)(chd)": {"fastest_at_400_°C": "Ru(C6H6)(chd) → Ru(chd) + C6H6", "doubts": ["A cyclic diene can pass its hydrogens to the metal and on to another ligand, or lose them as H2, in several steps, which the total lacks.", "Some of these results are doubtful; see the notes after them."], "log10 of a ceiling on the calculated channels' forward rate per second at 200, 300 and 400 °C": {"ωB97M-V": [-14.0, -8.3, -4.3], "PBE0-D3(BJ)": [-14.0, -8.3, -4.3], "r²SCAN-D4": [-15.0, -9.1, -5.0], "ωB97M(2)": [-20.2, -13.4, -8.6], "CCSD(T)": [-17.6, -11.3, -6.8]}, "notes_on_the_results": {"doubts": ["ωB97M-V's energy of Ru(C6H6)(chd) → Ru(chd) + C6H6 is 33 kJ/mol below CCSD(T)'s 338 (both electronic), so the main value is unsure.", "The energy of Ru(C6H6)(chd) → Ru(chd) + C6H6 by ωB97M(2) lies 47 kJ/mol outside the other functionals' 305 to 314 (all electronic). Either side may be wrong."]}}, "CH3OH": {"fastest_at_400_°C": "CH3OH → CH3 + OH", "log10 of a ceiling on the calculated channels' forward rate per second at 200, 300 and 400 °C": {"ωB97M-V": [-27.2, -20.1, -15.0], "PBE0-D3(BJ)": [-26.3, -19.3, -14.4], "r²SCAN-D4": [-24.5, -17.9, -13.2], "ωB97M(2)": [-27.5, -20.3, -15.2], "CCSD(T)": [-26.8, -19.7, -14.8]}}}}, "simulated_growth": {"about": "Simulated every 25 °C. Growth is the metal's atoms a nm² in the last cycle, and counts from 0.15. It's unlimited, as in chemical vapour deposition, if it's over 30 or if a dose of the precursor by itself still deposits over a quarter as much after 200 to 1,900 s of it, on the shared steps, which lack any traps or routes that this cycle's add. That deposit may then still be changing, by tenfold or more. What one reactant deposits otherwise is named at about that share, and etching is a net loss of the metal. Such rates assume an endless supply of gas. Self-limited growth needn't be saturated, since the cycle may clear the residues that stop a reactant by itself. A window is where growth is self-limited, the metal's share of the deposit is within 9 at.% of the film's, the precursor doesn't go on depositing with its residues, and no foreign solid is named. One is named only if it's favoured at the end of every dose (in unlimited growth, of the precursor's), among the elements and the incomplete set of compounds, nearly all binary, that were calculated. The face also has to hold over one atom a nm² of each of its foreign elements, even if only in whole ligands, so a solid may be favoured within a window too. Of several, the one that gains most for each of its atoms is named, though another may be more stable. All four functionals put every checked deposition from a halide, a carbonyl or RuO4 too far uphill, by about half of its enthalpy's mean size, so a lack of growth, or etching, may be false even where they agree.", "doubt": "The precursor's carbon has no sink in the model's main runs, so any that stays shuts the face, and limits the growth by assumption. A lack of deposition by the precursor alone, or a window's upper end, is therefore no sign that it's stable. In the other limit, if its carbon can also become graphite with no barrier, which may be too easy, the precursor alone first goes on depositing at 325 °C in rev-vdW-DF2. Only bare C atoms and chains become graphite, so any other fragments can jam the face, and delay that by over 100 K.", "rev-vdW-DF2": {"outcomes": {"50 to 650 °C": "no growth of Ru, with solid C favoured"}, "°C": [100, 150, 200, 250, 300, 350, 400], "Ru in a cycle": [0.012, 0.0054, 0, 0, 0, 0, 0], "Ru from the precursor alone, with no sink for its carbon": [0.028, 0.0064, 0, 0, 0, 0, 0], "Ru from the precursor alone, if its residues can form solids, and its carbon graphite, with no barrier": [0.028, 0.0064, 0, 0, 0.039, 2.9, 6.9], "C left in broken ligands by its first dose": [15, 15, 15, 15, 16, 17, 17], "at_400_°C_where_the_cycles_give_no_growth": {"left_on_each_nm2": {"CCHCHC*": 4.4, "C2*": 0.093}, "most_limiting_step": "Ru(cyclo[CH2CHCHCHCHCH])(C6H6)* → Ru(C6H6)* + cyclo[CH2CHCHCHCHCH]*, in the dose and purge of Ru(C6H6)(chd). Its barrier on the bare face is 0.26 eV. Made ten times faster both ways, it raises the growth a few cycles later from 1.7e-05 to 3.1e-05, the most of 3 tried that pile up no residue. Over the last 20 of 200 more cycles the mean growth is 2.2e-05 with that haste, and 7.8e-06 without."}}, "r²SCAN+rVV10": {"outcomes": {"50 °C": "no growth of Ru, with solid C favoured", "75 to 125 °C": "unlimited growth, with solid C favoured", "150 to 650 °C": "no growth of Ru, with solid C favoured"}, "°C": [100, 150, 200, 250, 300, 350, 400], "Ru in a cycle": [0.22, 0, 0, 0, 0, 0, 0], "Ru from the precursor alone, with no sink for its carbon": [0.99, 0.0065, 0, 0, 0, 0, 0], "Ru from the precursor alone, if its residues can form solids, and its carbon graphite, with no barrier": [1.0, 0.008, 0, 0, 0.01, 0.27, 3.6], "still_changing_in_the_last_cycle": "100 and 150 °C", "earlier_cycles_that_did_grow_where_the_last_doesn't,_if_ten_or_more": {"150 °C": 34, "175 °C": 10}, "C left in broken ligands by its first dose": [15, 15, 15, 17, 17, 18, 18], "at_50_°C_where_the_cycles_give_no_growth": {"left_on_each_nm2": {"H*": 5.9, "Ru(cyclo[CCHCHCHCHCH])(chd)*": 1.2, "cyclo[CCCHCHCHCH]*": 0.86}, "most_limiting_step": "Ru(chd)* → Ru(cyclo[CH2CHCHCHCHCH])* + H*, in the dose and purge of CH3OH. Its barrier on the bare face is 0.66 eV. Made ten times faster both ways, it raises the growth a few cycles later from 0.00036 to 0.021, the most of 7 tried that pile up no residue. Over the last 20 of 200 more cycles the mean growth is 0.48 with that haste, and 0.00054 without."}}, "optB88-vdW": {"outcomes": {"50 to 650 °C": "no growth of Ru, with solid C favoured"}, "°C": [100, 150, 200, 250, 300, 350, 400], "Ru in a cycle": [0, 0, 0, 0, 0, 0, 0], "Ru from the precursor alone, with no sink for its carbon": [0.0075, 0, 0, 0, 0, 0, 0], "Ru from the precursor alone, if its residues can form solids, and its carbon graphite, with no barrier": [0.0075, 0, 0, 0.015, 1.1, 2.7, 7.9], "C left in broken ligands by its first dose": [15, 15, 15, 15, 15, 15, 15], "at_400_°C_where_the_cycles_give_no_growth": {"left_on_each_nm2": {"CCHCHC*": 4.3, "C2*": 0.07, "CCHCHCCHC*": 0.061}, "most_limiting_step": "None was found within a few cycles, but making C2H2* → C2H2(g) ten times faster both ways helps later. Over the last 20 of 200 more cycles the mean growth is 4.1e-05 with that haste, and 1.1e-05 without. No other step was followed so long."}}, "RPBE": {"outcomes": {"50 to 650 °C": "no growth of Ru"}, "°C": [100, 150, 200, 250, 300, 350, 400], "Ru in a cycle": [0, 0, 0, 0, 0, 0, 0], "Ru from the precursor alone, with no sink for its carbon": [0, 0, 0, 0, 0, 0, 0], "Ru from the precursor alone, if its residues can form solids, and its carbon graphite, with no barrier": [0, 0, 0, 0, 0, 0, 0], "C left in broken ligands by its first dose": [0, 0, 0, 0, 0, 0, 0], "at_400_°C_where_the_cycles_give_no_growth": {"left_on_each_nm2": {"C*": 1.7, "O*": 1.7}, "most_limiting_step": "The face is still slowly filling with C, of which the doses remove less than they bring."}}, "rev-vdW-DF2, if every adsorbate crowds every other": {"50 to 650 °C": "no growth of Ru, with solid C favoured"}}, "one_simulated_cycle": {"about": "Cycle 100 of rev-vdW-DF2's simulation at 400 °C, on each nm². Only the largest amounts are given.", "doses": [{"dose": "Ru(C6H6)(chd)", "gases_given_off_less_taken_up": {"H2(g)": 0.013}, "left_after_its_purge": {"CCHCHC*": 4.4, "C2*": 0.12}}, {"dose": "CH3OH", "gases_given_off_less_taken_up": {"H2(g)": 0.33, "CH3OH(g)": -0.23, "HCHO(g)": 0.12, "CO(g)": 0.11}, "left_after_its_purge": {"CCHCHC*": 4.4, "C2*": 0.093}}]}, "simulated_window_up_to_400_°C": {"rev-vdW-DF2": "none", "r²SCAN+rVV10": "none", "optB88-vdW": "none", "RPBE": "none", "agreement": "No functional has one.", "rev-vdW-DF2, if every adsorbate crowds every other": "none"}}